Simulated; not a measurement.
{"formula": "V12FeAl3", "space_group": "Pmmm", "property": "plasma frequency and Fermi velocity", "method": {"name": "r²SCAN", "program": "The DFT code and BoltzTraP2 26.3.1", "known_error": "In our tests on 28 metals, its plasma frequencies missed the measured ones by 13% in the median and were mostly too high, most of all in the magnets Fe and FeSn, at 1.7 and 2.6 times the measured."}, "notes": ["BoltzTraP2 interpolated the bands from 1160 irreducible k-points. The sums over the Fermi surface are at 300 K, without spin–orbit coupling. The plasma frequency is Drude's, unscreened. All electrons are taken to have one mean free path λ, which isn't calculated. Correlations that make electrons heavier are left out.", "These are the figures of the magnetic order that is given, and can change much with that order.", "The remaining notes are on the crystal's structure and ground state.", "r²SCAN puts the magnetic metals Cr, Fe and Co too low in energy beside many of their compounds, so one that has been made can seem unstable, most of all where that element is among its competing phases.", "r²SCAN can give a metal moments that are too large, or that the real one lacks, and can choose the wrong order."], "structure": {"cell": {"a": 4.752, "b": 4.724, "c": 9.522}, "sites": [["V", "2m", 0, 0.2567, 0], ["V", "2n", 0, 0.2444, 0.5], ["V", "2s", 0.5, 0, 0.1162], ["V", "2s", 0.5, 0, 0.3685], ["V", "4x", 0.2582, 0.5, 0.2428], ["Fe", "1f", 0.5, 0.5, 0], ["Al", "1h", 0.5, 0.5, 0.5], ["Al", "2q", 0, 0, 0.2491]], "relaxed_in": "r²SCAN", "starting_structure": "a calculated one from the Alexandria database"}, "values": {"plasma_frequency_eV": 2.44, "rms_fermi_velocity_1e5_m_per_s": 1.72, "resistivity_times_mean_free_path_1e-16_ohm_m2": 15.6, "lowest_plasma_frequency_eV": 2.27, "highest_plasma_frequency_eV": 2.68, "resistivity_times_mean_free_path_along_best_axis_1e-16_ohm_m2": 12.9, "resistivity_times_mean_free_path_along_worst_axis_1e-16_ohm_m2": 18.1, "spin_polarisation_of_current_percent": -16}, "ground_state": {"method": "r²SCAN", "program": "dft", "energy_above_hull_meV_per_atom": 75, "magnetic_order": "ferrimagnetic"}, "notes_on_the_results": {"notes": ["The plasma frequency is 2.68 eV along b, 2.35 along a and 2.27 along c, with a root mean square of 2.44.", "The resistivity times λ is 12.9 × 10⁻¹⁶ Ω m² along b, 16.7 along a and 18.1 along c, with a harmonic mean of 15.6.", "The mean plasma frequency is 1.58 eV for the majority spin and 1.85 eV for the minority spin, which add in squares. In these sums the two spins have 0.49 and 0.54 states per eV and atom, with root-mean-square velocities of 1.62 and 1.80 × 10⁵ m/s. With one relaxation time, the current's spin polarisation is 16%, in favour of the minority spin."]}, "run_times": {"this_property": ["r²SCAN single point with band energies, 9 runs (16 atoms, 448 k-points, spin-polarised): from 48 s (bands at 80 k-points) to 64 s (bands at 386 k-points) on 16 vCPUs (AMD EPYC), summing to 8.7 min.", "BoltzTraP2, band interpolation and Boltzmann transport, 4 runs (16 atoms, 27 bands): from 6 s (80 irreducible k-points) to 13 s (1,160 irreducible k-points) on 4 vCPUs (Intel Xeon), summing to 32 s.", "Together these used 2.4 vCPU-hours."]}}